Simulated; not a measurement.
{"formula": "RbAmCl6", "space_group": "C2/m", "property": "relaxed structure and formation energy", "method": {"name": "r²SCAN+rVV10", "program": "dft", "known_error": "On compounds of Pa to Cm in our tests, with or without rVV10, it missed over 50 measured formation enthalpies by 0.07 to 0.08 eV per atom and 147 volumes by 2.2% on average."}, "notes": ["DFT took every step of the relaxation. No distortion of lower symmetry was looked for, except any that an order of spins or orbitals brings, so the crystal may be unstable against one.", "The values with spin–orbit coupling rest on a further run, with no atom moved and the spins started along c. All the others leave it out. With Pa to Cm we haven't tested the coupling's effect on the formation energy against measurement, and it can differ much between functionals and between programs.", "The hull is built from a list of measured and predicted phases of these elements, in the same method. Most of those were relaxed by a learned potential and then loosely by DFT, which in a few left the potential's cell as it was.", "In our tests the cohesive energies of Th to Cm missed by up to 1 eV per atom.", "The density takes Am's mass number as 243.", "A label such as Cl1 counts that element's sites, in the structure's order.", "The formation energy is relative to bcc Rb, double hcp Am (antiferromagnetic in r²SCAN+rVV10, unlike the real metal) and Cl₂ molecules.", "Nearly all the compounds of Am from which the hull is built are copies of like elements' compounds, so a missing competing phase is likelier than usual.", "A partly filled 5f shell has several states in r²SCAN, and a calculation can end in one that is up to 0.1 eV per atom above the lowest, with another gap and another ranking of the magnetic orders. In our tests against measurement, r²SCAN bound trivalent americium too weakly, by about 0.8 eV for each Am atom, and tetravalent by 0.4. So it can make americium divalent where it really isn't.", "The moments on americium are the spins alone, without the orbital moment, which opposes the spin and is usually as large or larger. The real moments on americium, and their order, may be quite different, or they may vanish.", "Americium has no stable isotope, so this crystal is radioactive.", "Its gap is called direct or indirect in the zone of the magnetic cell, which is twice as large as the crystal's primitive cell and folds its bands. r²SCAN puts the filled 5f levels of americium too high and the empty ones too low, so the real gap may be much wider than r²SCAN's, as it was by 1.5 to 2 eV in our tests of three dioxides.", "r²SCAN+rVV10 can choose the wrong magnetic order, or give one to a crystal that really has none."], "structure": {"cell": {"a": 8.111, "b": 9.737, "c": 6.283, "beta": 105.98}, "sites": [["Rb", "2a", 0, 0, 0], ["Am", "2d", 0, 0.5, 0.5], ["Cl", "4i", 0.2124, 0, 0.5792], ["Cl", "8j", 0.1101, 0.3191, 0.7901]], "relaxed_in": "r²SCAN+rVV10", "before_relaxation": {"source": "a guess, made by putting other elements into another crystal's structure, with its cell estimated from like compounds, by learned potentials and a fit to DFT's volumes", "left_out_as_compressed": true, "compared_with": "the relaxed cell, which is over 3% larger"}}, "values": {"formation_energy_eV_per_atom": -1.767, "energy_above_hull_meV_per_atom": 94, "cohesive_energy_eV_per_atom": 3.18, "band_gap_eV": 0.61, "gap_is_direct": false, "least_direct_gap_eV": 0.63, "density_g_per_cm3": 3.77, "volume_Å3_per_atom": 29.82, "magnetic_order": "antiferromagnetic", "kind_of_order_is_decided_in_this_method": true, "net_moment_μB_per_formula_unit": 0.0, "formation_energy_with_spin_orbit_eV_per_atom": -1.825, "band_gap_with_spin_orbit_eV": 0.65, "dimensions_of_bonding": 3, "is_polar": false, "nearest_neighbours_Å": {"Am–Cl": 2.52, "Rb–Cl": 3.53}, "neighbours": {"Rb": "12 Cl at 3.53 to 3.58 Å", "Am": "6 Cl at 2.52 Å [AmCl₆ octahedron]", "Cl1": "1 Am at 2.52 Å and 2 Rb at 3.53 and 3.57 Å", "Cl2": "1 Am at 2.52 Å and 2 Rb at 3.54 and 3.58 Å"}, "lowest_mixture_of_other_formulas": [{"formula": "Rb2AmCl5", "space_group": "Pnma", "share_of_atoms": 0.5, "formation_energy_eV_per_atom": -2.418, "structure_is_by_analogy": true}, {"formula": "Cl2", "space_group": "Cmce", "share_of_atoms": 0.25, "formation_energy_eV_per_atom": -0.207, "structure_is_from": "the Materials Project"}, {"formula": "AmCl3", "space_group": "P6_3/m", "share_of_atoms": 0.25, "formation_energy_eV_per_atom": -2.402}], "energy_above_that_mixture_meV_per_atom": 94}, "notes_on_the_results": {"notes": ["The crystal's structure is within 0.1 Å of space group R-3m.", "Spin–orbit coupling changes the gap by at most a third, and on average narrows the direct gaps by under a third of the least one, so the bands are taken not to be inverted by it."]}, "run_times": {"relaxation_and_ground_state": ["r²SCAN+rVV10 single point, 3 runs (8 atoms, spin-polarised): from 40 s (96 k-points, light settings) to 1.7 min (48 k-points) on 4 vCPUs (Intel Xeon), summing to 3.2 min.", "r²SCAN+rVV10 single point, 7 runs (spin-polarised): from 14 s (16 atoms, 50 k-points, light settings) to 66 s (16 atoms, 96 k-points) on 16 vCPUs (Intel Xeon), summing to 4.2 min.", "r²SCAN+rVV10 relaxation, 6 runs (spin-polarised): from 47 s (8 atoms, 160 k-points, 2 steps) to 3.2 min (16 atoms, 40 k-points, 6 steps) on 16 vCPUs (Intel Xeon), summing to 11 min.", "r²SCAN+rVV10 single point with band energies, 4 runs (16 atoms, spin-polarised): from 42 s (24 k-points, bands at 13 k-points) to 87 s (96 k-points, bands at 102 k-points) on 16 vCPUs (Intel Xeon), summing to 4.4 min.", "r²SCAN+rVV10+SOC single point with band energies, 2 runs (16 atoms, 24 k-points): 5.0 min (bands at 13 k-points) and 26 min (with a search for the band edges over many further k-points) on 16 vCPUs (Intel Xeon).", "Together these used 14 vCPU-hours."]}}